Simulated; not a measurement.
{"formula": "Cs3La2PuTe6", "space_group": "C2/m", "property": "relaxed structure and formation energy", "method": {"name": "r²SCAN+rVV10", "program": "dft", "known_error": "On compounds of Pa to Cm in our tests, with or without rVV10, it missed over 50 measured formation enthalpies by 0.07 to 0.08 eV per atom and 147 volumes by 2.2% on average."}, "notes": ["A learned potential took the relaxation's first steps, and DFT finished it. No distortion of lower symmetry was looked for, except any that an order of spins or orbitals brings, so the crystal may be unstable against one.", "The values with spin–orbit coupling rest on a further run, with no atom moved and the spins started along c. All the others leave it out. With Pa to Cm we haven't tested the coupling's effect on the formation energy against measurement, and it can differ much between functionals and between programs.", "The hull is built from a list of measured and predicted phases of these elements, in the same method. Most of those were relaxed by a learned potential and then loosely by DFT, which in a few left the potential's cell as it was.", "In our tests the cohesive energies of Th to Cm missed by up to 1 eV per atom.", "The density takes Pu's mass number as 244.", "A label such as Cs1 counts that element's sites, in the structure's order.", "The formation energy is relative to bcc Cs, double hcp La, distorted δ-Pu (not its usual form, antiferromagnetic in r²SCAN+rVV10, unlike the real metal) and trigonal Te.", "Our list of phases has no other structure of this formula, so none was compared.", "A partly filled 5f shell has several states in r²SCAN, and a calculation can end in one that is up to 0.1 eV per atom above the lowest, with another gap and another ranking of the magnetic orders.", "The moments on plutonium are the spins alone, without the orbital moment, which opposes the spin and is usually as large or larger. The real moments on plutonium, and their order, may be quite different, or they may vanish. With five 5f electrons plutonium's real moment is about 1 μB at most, and with six it is zero, so a larger spin here doesn't mean a larger real moment.", "Plutonium has no stable isotope, so this crystal is radioactive.", "With moments on an open 5f shell, the gap in r²SCAN+rVV10 was typically one to two thirds of HSE06's in our tests, both without spin–orbit coupling, which may narrow them.", "r²SCAN+rVV10 can choose the wrong magnetic order, or give one to a crystal that really has none."], "caution": "Some of these results are doubtful; see the notes after them.", "values": {"formation_energy_eV_per_atom": -1.661, "energy_above_hull_meV_per_atom": 0, "cohesive_energy_eV_per_atom": 4.12, "band_gap_eV": 0.89, "gap_is_direct": false, "least_direct_gap_eV": 0.97, "density_g_per_cm3": 5.53, "volume_Å3_per_atom": 42.2, "magnetic_order": "ferromagnetic", "kind_of_order_is_decided_in_this_method": false, "net_moment_μB_per_formula_unit": 5.0, "formation_energy_with_spin_orbit_eV_per_atom": -1.649, "band_gap_with_spin_orbit_eV": 0.83, "dimensions_of_bonding": 3, "is_polar": false, "nearest_neighbours_Å": {"Pu–Te": 3.17, "La–Te": 3.24, "Cs–Te": 3.8}, "neighbours": {"Cs1": "6 Te (4 at 3.80 and 2 at 3.84 Å) [CsTe₆ octahedron, angles 75 to 105°]", "Cs2": "6 Te (2 at 3.80, 2 at 3.81 and 2 at 3.83 Å) [CsTe₆ octahedron, angles 75 to 105°]", "La": "6 Te at 3.24 Å [LaTe₆ octahedron, angles 85 to 94°]", "Pu": "6 Te (4 at 3.17 and 2 at 3.19 Å) [PuTe₆ octahedron, angles 87 to 93°]", "Te1": "1 Pu at 3.19 Å, 2 La at 3.24 Å and 3 Cs (2 at 3.81 and 1 at 3.84 Å)", "Te2": "1 Pu at 3.17 Å, 2 La at 3.24 Å and 3 Cs (2 at 3.80 and 1 at 3.83 Å)"}, "lowest_mixture_of_other_formulas": [{"formula": "CsLaTe2", "space_group": "R-3m", "share_of_atoms": 0.667, "formation_energy_eV_per_atom": -1.759, "structure_is_by_analogy": true}, {"formula": "CsPuTe2", "space_group": "P6_3/mmc", "share_of_atoms": 0.333, "formation_energy_eV_per_atom": -1.468, "structure_is_from": "Alexandria"}], "energy_above_that_mixture_meV_per_atom": 0}, "structure": {"cell": {"a": 8.149, "b": 14.063, "c": 9.244, "beta": 107.07}, "sites": [["Cs", "2a", 0, 0, 0], ["Cs", "4g", 0, 0.3311, 0], ["La", "4h", 0, 0.1664, 0.5], ["Pu", "2d", 0, 0.5, 0.5], ["Te", "4i", 0.2384, 0, 0.6977], ["Te", "8j", 0.2291, 0.3365, 0.6963]], "relaxed_in": "r²SCAN+rVV10", "before_relaxation": {"source": "a calculated one from the Alexandria database", "space_group": "C2/m", "cell": {"a": 8.218, "b": 14.236, "c": 9.304, "beta": 107.13}, "sites": [["Cs", "2a", 0, 0, 0], ["Cs", "4g", 0, 0.3316, 0], ["La", "4h", 0, 0.1664, 0.5], ["Pu", "2d", 0, 0.5, 0.5], ["Te", "4i", 0.2379, 0, 0.694], ["Te", "8j", 0.2277, 0.3365, 0.693]]}}, "notes_on_the_results": {"notes": ["Another state ties with parallel spins, which are shown by convention.", "Through its 6 Te, La shares edges with 3 La and 3 Pu. Through its 6 Te, Pu shares edges with 6 La. That count leaves out Cs.", "The magnetic order is undecided, since the lowest states are too close to rank with confidence.", "The gap depends on the order: in r²SCAN+rVV10 and on the same k-points, another state, with opposed spins and no net moment, has a gap that is 0.09 eV wider.", "The band gap is indirect, from Γ to a point near k = (0.03, 0.75, −0.1). Both edges of the gap belong to the majority spin. The least direct gap within one spin lies at the zone-boundary point k = (0.5, 0.5, 0). Here k is in the reciprocal axes of the conventional cell."]}, "run_times": {"relaxation_and_ground_state": ["The learned potential PET-OMat, first guess at the structure, which DFT may not use (12 atoms): 11 s on 4 vCPUs (Intel Xeon).", "r²SCAN+rVV10 single point (12 atoms, 3×3×3 k-mesh, spin-polarised): 4.6 min on 4 vCPUs (Intel Xeon).", "r²SCAN+rVV10 single point, 10 runs (spin-polarised): from 27 s (12 atoms, 42 k-points, light settings) to 2.5 min (24 atoms, 21 k-points, light settings) on 16 vCPUs, summing to 12 min.", "r²SCAN+rVV10 relaxation, 6 runs (spin-polarised): from 4.2 min (12 atoms, 96 k-points, 2 steps) to 33 min (24 atoms, 72 k-points, 2 steps) on 16 vCPUs (Intel Xeon), summing to 88 min.", "r²SCAN+rVV10 single point with band energies, 3 runs (12 atoms, spin-polarised): from 59 s (3×3×3 k-mesh, bands at 15 k-points) to 3.6 min (144 k-points, bands at 98 k-points) on 16 vCPUs (Intel Xeon), summing to 7.3 min.", "r²SCAN+rVV10+SOC single point with band energies (12 atoms, 3×3×3 k-mesh, bands at 15 k-points): 4.0 min on 16 vCPUs (AMD EPYC).", "Together these used 30 vCPU-hours."]}}